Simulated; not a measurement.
{"formula": "Tl(H2S)(SH)", "space_group": "P-1", "property": "electric field gradients and quadrupole couplings", "method": {"name": "r²SCAN+rVV10", "program": "dft", "known_error": "In our tests on 74 crystals, 83 quadrupole couplings of various elements lay typically 10% from the measured ones, and within 25% four times in five, though small ones can be far off."}, "notes": ["The gradients are for atoms at rest. Vzz is the tensor's principal value of largest size. A coupling is the size of eQVzz/h, for the isotope's tabulated quadrupole moment Q (Stone, IAEA, INDC(NDS)-0833, 2021). A site's number counts its element's sites in the structure's order.", "Spin–orbit coupling is left out, which can move the gradients at and beside Tl. In our tests it moved some heavy elements' by next to nothing, and Bi's in Bi₂Se₃ by over half.", "We haven't compared a gradient at Tl with measurement, so the known error doesn't cover it.", "Our tests had no ²H.", "The remaining notes are on the crystal's structure and ground state.", "The gap in r²SCAN+rVV10 is typically 20 to 30% too narrow, by our tests.", "With spin–orbit coupling a gap in r²SCAN+rVV10 is usually too narrow, so it needn't be nearer the real one than the gap without."], "structure": {"cell": {"a": 5.071, "b": 6.614, "c": 7.653, "alpha": 66.8, "beta": 74.58, "gamma": 69.14}, "sites": [["Tl", "2i", -0.0041, 0.1452, 0.2125], ["H", "2i", 0.2373, 0.4832, 0.4995], ["H", "2i", 0.3551, 0.5678, 0.1407], ["H", "2i", 0.4311, 0.238, 0.7119], ["S", "2i", 0.3458, 0.2537, 0.5481], ["S", "2i", 0.3945, 0.7774, 0.047]], "relaxed_in": "r²SCAN+rVV10", "starting_structure": "a calculated one from the Alexandria database"}, "values": {"sites": {"Tl": {"Vzz_1e21_V_per_m2": 17.2, "asymmetry": 0.7}, "H1": {"Vzz_1e21_V_per_m2": 2.13, "asymmetry": 0.11, "isotope": "2H", "quadrupole_coupling_size_MHz": 0.147, "highest_NQR_line_MHz": 0.114}, "H2": {"Vzz_1e21_V_per_m2": 2.21, "asymmetry": 0.02, "isotope": "2H", "quadrupole_coupling_size_MHz": 0.153, "highest_NQR_line_MHz": 0.115}, "H3": {"Vzz_1e21_V_per_m2": 1.47, "asymmetry": 0.18, "isotope": "2H", "quadrupole_coupling_size_MHz": 0.101, "highest_NQR_line_MHz": 0.081}, "S1": {"Vzz_1e21_V_per_m2": -18.6, "asymmetry": 0.71, "Vzz_axis": "at 90° to the line to its nearest atom, an H", "isotope": "33S", "quadrupole_coupling_size_MHz": 31.1, "highest_NQR_line_MHz": 16.8}, "S2": {"Vzz_1e21_V_per_m2": 15.0, "asymmetry": 0.19, "Vzz_axis": "towards a neighbouring H", "isotope": "33S", "quadrupole_coupling_size_MHz": 25.1, "highest_NQR_line_MHz": 12.6}}}, "ground_state": {"method": "r²SCAN+rVV10", "program": "dft", "energy_above_hull_meV_per_atom": 29, "magnetic_order": "none"}, "notes_on_the_results": {"notes": ["By Löwdin's projections, S1's p orbital along the axis of Vzz holds 1.86 electrons, and the two across it 1.29 each on average; S2's p orbital along the axis of Vzz holds 1.21 electrons, and the two across it 1.69 each on average. These counts move charge from anions to cations, so they compare only between sites with like neighbours, and to about 0.03 electron. In our tests such counts followed large changes of a gradient, but not always those of about 10%."]}, "run_times": {"this_property": ["r²SCAN+rVV10 single point with electric field gradients (12 atoms, 192 k-points): 8 s on 16 vCPUs (Intel Xeon).", "r²SCAN+rVV10 single point (12 atoms, 192 k-points): 11 s on 16 vCPUs (Intel Xeon).", "Together these used 5.1 vCPU-minutes."]}}